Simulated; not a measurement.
{"material": "SrPdIn2", "space_group": "Cmcm (63)", "method": "Plane-wave PAW DFT in our DFT code, on a perfect, fully ordered crystal, which may really be disordered, or stable only at another pressure or temperature. The main method, r²SCAN, relaxed it at 0 K within its space group, and searched its primitive cell for a lower electronic or magnetic state. Its Fermi surface is in r²SCAN, PBEsol, LAK (the meta-GGA of Lebeda, Aschebrock and Kümmel), HSE06 and r²SCAN with spin–orbit coupling, all from that structure and any moments, with no further search. Spin–orbit coupling is left out unless it's named. The interpolated bands were cut into sheets at a row of energies, for a thermal mean at 295 K, and Chambers's formula was summed over the electrons' semiclassical orbits on them, without magnetic breakdown. Except in any section on phonons, the scattering isn't calculated. Every state is assumed to have either the same mean free path λ or the same relaxation time, whose size then cancels from the weak-field Hall coefficient. In r²SCAN, PBEsol, LAK, HSE06 and r²SCAN with spin–orbit coupling the sheets are the program's coarser ones, since the run with the usual ones failed. The Hall tensors for assumed scattering in r²SCAN, PBEsol, LAK, HSE06 and r²SCAN with spin–orbit coupling, at 295 K, and any bands' parts of them, come instead from further runs, in which our own code summed the weak-field limit of Chambers's formula over the sheets' triangles, with no orbits. Those sheets were cut at the usual accuracy, though in PBEsol, LAK, HSE06 and r²SCAN with spin–orbit coupling without the program's optional refinement.", "definitions": "The Hall tensor R is that of E = (R B) × J, and is negative for electrons. Its mean is a third of its trace. The Hall density is 1/|eR|, from that mean, and counts the carriers only for a single round pocket. ρλ is the resistivity times an equal path, and its mean is that of the mean conductivity. The Hall mobility is the size of the mean R over the mean resistivity, so in an anisotropic metal it mixes directions. It's left out where the anisotropy is extreme, or puts it above the mobility for every choice of axes. The ballistic conductance is per area of the named plane. x lies along a, y in the plane of a and b, and z at right angles to both.", "tests": "Our tests, as shares of a Hall tensor's largest component (or of 0.5e-10 m³/C, if that is more), for assumed scattering: in the main method, finer meshes and sheets moved about 4,000 metals' tensors at 0 K by a median 0.3%, about one in 100 by over 10%, and the worst by 56%. Our own sum over the triangles stands in for the orbits where the usual sheets failed, where ρλ differs over tenfold between directions, or where the tensors at 0 and 295 K lie very far apart. In PBEsol, VASP with BoltzTraP2 repeated 131 cells of up to 8 atoms within a median 2.5% for equal paths and 5% for equal times, though a tenth were over about 20% off, and the worst 73%. The finer settings moved the mean transverse magnetoresistance at 100 T nm by a median 0.3% of itself and up to 20%, where it's over 0.001%. HSE06's k-mesh is twice as coarse as the others', and neither it nor the phonons' meshes were tested.", "lab_check": "Our Hall coefficients missed their lab check, which was fixed beforehand for equal paths. In 15 nonmagnetic compounds at room temperature, two of them silicides and none an aluminide, the main method's differed from the measured ones by a median 59%, with one sign wrong, and 5 of 14 elements' signs were wrong too. For equal times the compounds' differed by 57%, with no sign wrong. With the phonons' own scattering they differed by 39%, with no sign wrong, in the 14 that gave a value. Most of the measurements are of films or were read off figures, and three doubtful ones were left out. Other studies of three of our worst misses, which we looked for only afterwards, differ from those used by up to tenfold and lie nearer to ours, so these figures may overstate our errors up to twofold.", "series": ["Crystals in Cmcm with 4 In, 2 Pd and 2 X in the primitive cell: Hall coefficients", "Crystals in Cmcm with 4 In, 2 Sr and 2 X in the primitive cell: Hall coefficients", "Crystals in Cmcm with 2 Pd, 2 Sr and 4 X in the primitive cell: Hall coefficients"], "doubts": ["Some of these results are doubtful; see the notes after them."], "with_the_phonons'_scattering": "Its phonons weren't calculated, so its stability is unchecked too.", "Hall_coefficient_at_295_K_for_assumed_scattering_1e-10_m3_C": {"r²SCAN": {"equal_mean_free_paths": {"field along a": -2.59, "field along b": 4.96, "field along c": 1.21, "mean": 1.19}, "equal_relaxation_times": {"field along a": -0.218, "field along b": 6.29, "field along c": 2.38, "mean": 2.82}}, "PBEsol": {"equal_mean_free_paths": {"field along a": -2.5, "field along b": 3.39, "field along c": -0.005, "mean": 0.296}, "equal_relaxation_times": {"field along a": -0.112, "field along b": 4.35, "field along c": 1.36, "mean": 1.87}}, "LAK": {"equal_mean_free_paths": {"field along a": -3.47, "field along b": 5.64, "field along c": 1.32, "mean": 1.17}, "equal_relaxation_times": {"field along a": -1.15, "field along b": 6.44, "field along c": 2.4, "mean": 2.56}}, "HSE06": {"equal_mean_free_paths": {"field along a": -3.79, "field along b": 5.69, "field along c": 2.09, "mean": 1.33}, "equal_relaxation_times": {"field along a": -0.936, "field along b": 5.93, "field along c": 2.59, "mean": 2.53}}, "r²SCAN with spin–orbit coupling": {"equal_mean_free_paths": {"field along a": -2.32, "field along b": 4.46, "field along c": 1.33, "mean": 1.16}, "equal_relaxation_times": {"field along a": -0.07, "field along b": 5.89, "field along c": 2.33, "mean": 2.71}}}, "its_mean_for_equal_paths": {"sign": "All 5 methods with a value have it positive, though they share that assumption.", "range_across_methods_1e-10_m3_C": 1.03, "as_percent_of_their_mean_size": 100.0}, "from_that_mean": {"r²SCAN": {"sign": "as of holes", "Hall_density_1e22_per_cm3": 5.24, "Hall_density_per_atom": 1.3, "Hall_mobility_for_each_nm_of_path_cm2_V_s": 0.646}, "LAK": {"sign": "as of holes", "Hall_density_1e22_per_cm3": 5.36, "Hall_density_per_atom": 1.32, "Hall_mobility_for_each_nm_of_path_cm2_V_s": 0.624}, "HSE06": {"sign": "as of holes", "Hall_density_1e22_per_cm3": 4.7, "Hall_density_per_atom": 1.16, "Hall_mobility_for_each_nm_of_path_cm2_V_s": 0.718}, "r²SCAN with spin–orbit coupling": {"sign": "as of holes", "Hall_density_1e22_per_cm3": 5.4, "Hall_density_per_atom": 1.33, "Hall_mobility_for_each_nm_of_path_cm2_V_s": 0.613}}, "by_band_in_r²SCAN_for_equal_paths": {"about": "The bands near the Fermi level, upwards in energy, but for those with next to no part. Two that a screw axis sticks together on a face of the zone count as one.", "bands": [{"percent_of_the_conductivity": 1.2, "part_of_the_mean_Hall_coefficient_1e-10_m3_C": 0.593}, {"percent_of_the_conductivity": 53.4, "part_of_the_mean_Hall_coefficient_1e-10_m3_C": 3.87}, {"percent_of_the_conductivity": 45.3, "part_of_the_mean_Hall_coefficient_1e-10_m3_C": -3.27}]}, "magnetoresistance": {"about": "The rise of the resistivity in a field, in % and to no finer than 0.001, for equal paths. It depends only on the field times the path. A mean is over fields and currents along x, y and z. These values have no lab check.", "transverse_mean": {"r²SCAN": {"100 T nm": 2.6, "1000 T nm": 49.0}, "PBEsol": {"100 T nm": 2.8, "1000 T nm": 53.0}, "LAK": {"100 T nm": 2.5, "1000 T nm": 47.0}, "HSE06": {"100 T nm": 2.8, "1000 T nm": 50.0}, "r²SCAN with spin–orbit coupling": {"100 T nm": 3.3, "1000 T nm": 69.0}}, "longitudinal_mean": {"r²SCAN": {"100 T nm": 0.83, "1000 T nm": 16.0}, "PBEsol": {"100 T nm": 0.94, "1000 T nm": 17.0}, "LAK": {"100 T nm": 0.75, "1000 T nm": 16.0}, "HSE06": {"100 T nm": 0.83, "1000 T nm": 17.0}, "r²SCAN with spin–orbit coupling": {"100 T nm": 0.79, "1000 T nm": 14.0}}, "in_r²SCAN_at_100_T_nm": {"field along x": {"current along x": 0.62, "current along y": 2.5, "current along z": 3.0}, "field along y": {"current along x": 1.6, "current along y": 0.83, "current along z": 6.0}, "field along z": {"current along x": 0.69, "current along y": 1.8, "current along z": 1.1}}}, "Fermi_surface": {"r²SCAN": {"rho_lambda_1e-16_ohm_m2": {"along a": 20.2, "along b": 22.7, "along c": 14.5, "mean": 18.4}, "mean_speed_1e5_m_s": 7.22, "ballistic_conductance_1e15_S_m2": {"(001)": 0.472, "(100)": 0.388, "(010)": 0.337, "(110)": 0.383, "(101)": 0.412, "(011)": 0.447, "(111)": 0.402}}, "PBEsol": {"rho_lambda_1e-16_ohm_m2": {"along a": 19.3, "along b": 19.5, "along c": 14.5, "mean": 17.4}, "mean_speed_1e5_m_s": 6.81, "ballistic_conductance_1e15_S_m2": {"(001)": 0.48, "(100)": 0.409, "(010)": 0.377, "(110)": 0.409, "(101)": 0.427, "(011)": 0.468, "(111)": 0.421}}, "LAK": {"rho_lambda_1e-16_ohm_m2": {"along a": 20.3, "along b": 23.1, "along c": 14.6, "mean": 18.7}, "mean_speed_1e5_m_s": 7.4, "ballistic_conductance_1e15_S_m2": {"(001)": 0.464, "(100)": 0.383, "(010)": 0.331, "(110)": 0.378, "(101)": 0.409, "(011)": 0.442, "(111)": 0.399}}, "HSE06": {"rho_lambda_1e-16_ohm_m2": {"along a": 20.2, "along b": 21.9, "along c": 14.9, "mean": 18.5}, "mean_speed_1e5_m_s": 8.15, "ballistic_conductance_1e15_S_m2": {"(001)": 0.462, "(100)": 0.385, "(010)": 0.343, "(110)": 0.383, "(101)": 0.409, "(011)": 0.442, "(111)": 0.401}}, "r²SCAN with spin–orbit coupling": {"rho_lambda_1e-16_ohm_m2": {"along a": 20.1, "along b": 23.0, "along c": 15.2, "mean": 18.9}, "mean_speed_1e5_m_s": 7.07, "ballistic_conductance_1e15_S_m2": {"(001)": 0.454, "(100)": 0.386, "(010)": 0.333, "(110)": 0.381, "(101)": 0.405, "(011)": 0.432, "(111)": 0.395}}}, "at_0_K": {"Hall_coefficient_1e-10_m3_C": {"r²SCAN": {"equal_mean_free_paths": {"field along a": -2.62, "field along b": 5.33, "field along c": 0.381, "mean": 1.03}, "equal_relaxation_times": {"field along a": -0.069, "field along b": 6.84, "field along c": 2.6, "mean": 3.12}}}, "largest_change_of_a_component_with_finer_meshes_and_sheets_in_r²SCAN": {"equal_mean_free_paths": {"1e-10_m3_C": 0.025, "percent_of_the_largest_component": 0.5}, "equal_relaxation_times": {"1e-10_m3_C": 0.014, "percent_of_the_largest_component": 0.2}}}, "copper_calculated_likewise": {"Hall_coefficient_at_295_K_1e-10_m3_C": {"with_the_phonons'_scattering": {"r²SCAN": -0.399, "PBEsol": -0.389, "RPBE": -0.477}, "equal_mean_free_paths": {"r²SCAN": -0.357, "PBEsol": -0.358, "LAK": -0.35, "HSE06": -0.375}, "equal_relaxation_times": {"r²SCAN": -0.452, "PBEsol": -0.453, "LAK": -0.444, "HSE06": -0.472}}, "transverse_magnetoresistance_at_100_T_nm_percent": {"r²SCAN": 0.027, "PBEsol": 0.027, "LAK": 0.027, "HSE06": 0.028}}, "structure_in_r²SCAN": {"conventional_cell": {"lengths_A": [4.548, 10.9453, 7.9415], "angles_deg": [90.0, 90.0, 90.0]}, "primitive_vectors_A": [[2.274, -5.4726, 0.0], [2.274, 5.4726, 0.0], [0.0, 0.0, 7.9415]], "fractional_sites": [["Sr", 0.9408, 0.0592, 0.25], ["Sr", 0.0592, 0.9408, 0.75], ["Pd", 0.2198, 0.7802, 0.25], ["Pd", 0.7802, 0.2198, 0.75], ["In", 0.6542, 0.3458, 0.0549], ["In", 0.3458, 0.6542, 0.5549], ["In", 0.6542, 0.3458, 0.4451], ["In", 0.3458, 0.6542, 0.9451]]}, "notes_on_the_results": {"doubts": ["In r²SCAN its bands' parts of the mean Hall coefficient for equal paths nearly cancel, so unequal scattering could change even its sign."]}, "run_times": ["r²SCAN relaxation of the crystal, with a search for lower electronic states, in our DFT code (8 atoms): 292 s on 32 vCPUs (AMD EPYC 9755).", "r²SCAN Fermi sheets at 295 K, with their orbits in a magnetic field, in our DFT code, in which at least one calculation stopped for want of memory: 41 s on 16 vCPUs (AMD EPYC).", "r²SCAN Fermi sheets at 295 K, with their orbits in a magnetic field, in our DFT code (8 atoms): 118 s on 16 vCPUs (Intel Xeon).", "r²SCAN Fermi sheets at 0 K, with their orbits in a magnetic field, in our DFT code, 2 runs (8 atoms): 67 to 131 s each on 16 vCPUs (AMD EPYC, Intel Xeon).", "PBEsol Fermi sheets at 295 K, with their orbits in a magnetic field, in our DFT code, in which at least one calculation stopped for want of memory: 87 s on 16 vCPUs (Intel Xeon).", "PBEsol Fermi sheets at 295 K, with their orbits in a magnetic field, in our DFT code (8 atoms): 45 s on 16 vCPUs (AMD EPYC).", "LAK Fermi sheets at 295 K, with their orbits in a magnetic field, in our DFT code, in which at least one calculation stopped for want of memory: 70 s on 16 vCPUs (Intel Xeon).", "LAK Fermi sheets at 295 K, with their orbits in a magnetic field, in our DFT code (8 atoms): 116 s on 16 vCPUs (AMD EPYC).", "HSE06 Fermi sheets at 295 K, with their orbits in a magnetic field, in our DFT code, in which at least one calculation stopped for want of memory: 106 s on 16 vCPUs (AMD EPYC).", "HSE06 Fermi sheets at 295 K, with their orbits in a magnetic field, in our DFT code (8 atoms): 201 s on 16 vCPUs (Intel Xeon).", "r²SCAN with spin–orbit coupling Fermi sheets at 295 K, with their orbits in a magnetic field, in our DFT code, in which at least one calculation stopped for want of memory: 143 s on 16 vCPUs (AMD EPYC).", "r²SCAN with spin–orbit coupling Fermi sheets at 295 K, with their orbits in a magnetic field, in our DFT code (8 atoms): 428 s on 16 vCPUs (Intel Xeon).", "r²SCAN Fermi sheets at 295 K, for the sum over their triangles, in our DFT code (8 atoms): 646 s on 16 vCPUs (Intel Xeon).", "PBEsol Fermi sheets at 295 K, for the sum over their triangles, in our DFT code (8 atoms): 85 s on 16 vCPUs (Intel Xeon).", "LAK Fermi sheets at 295 K, for the sum over their triangles, in our DFT code (8 atoms): 85 s on 16 vCPUs (AMD EPYC).", "HSE06 Fermi sheets at 295 K, for the sum over their triangles, in our DFT code (8 atoms): 94 s on 16 vCPUs (AMD EPYC).", "r²SCAN with spin–orbit coupling Fermi sheets at 295 K, for the sum over their triangles, in our DFT code, in which at least one calculation stopped for want of memory: 266 s on 16 vCPUs (Intel Xeon).", "r²SCAN with spin–orbit coupling Fermi sheets at 295 K, for the sum over their triangles, in our DFT code (8 atoms): 108 s on 32 vCPUs (AMD EPYC)."]}